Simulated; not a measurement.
{"formula": "V4Pt5Zn", "space_group": "P4/mmm", "property": "Bader charges", "method": {"name": "r²SCAN, with Bader's analysis of the density", "program": "our DFT code", "known_error": "In our tests on over 100 crystals, our DFT code's and VASP's mean charges of an element differed by 0.01 e in the median, and by about 0.3 e at most, in perchlorates, where our DFT code's match a calculation with all the electrons."}, "notes": ["Sites are numbered by element in the order of the structure's list, and are given only where an element's atoms differ by 0.05 e or more.", "A Bader charge is not an oxidation state: in a salt it's usually smaller, and in an alloy it also counts how the atoms share the space.", "Our own script averages the atoms' charges, and gives any maximum of the density on a bond between two like atoms of a non-metal or metalloid to those atoms.", "Electrons between the atoms, as in an electride, count as an atom's unless the density has a maximum there.", "The values leave out spin–orbit coupling."], "caution": "The crystal's structure or ground state is in some doubt; see the notes after the results.", "structure": {"cell": {"a": 2.732, "c": 19.054}, "sites": [["V", "2g", 0, 0, 0.1012], ["V", "2g", 0, 0, 0.3032], ["Pt", "1c", 0.5, 0.5, 0], ["Pt", "2h", 0.5, 0.5, 0.202], ["Pt", "2h", 0.5, 0.5, 0.4009], ["Zn", "1b", 0, 0, 0.5]], "relaxed_in": "r²SCAN", "starting_structure": "a calculated one from the Alexandria database"}, "values": {"mean_charges_e": {"V": 1.14, "Pt": -1.02, "Zn": 0.55}, "charges_of_unlike_sites_e": {"Pt1": -1.13, "Pt2": -1.13, "Pt3": -0.87}, "mean_basin_volumes_Å3": {"V": 9.8, "Pt": 18.5, "Zn": 10.6}}, "ground_state": {"method": "r²SCAN", "program": "our DFT code", "energy_above_hull_meV_per_atom": 30, "magnetic_order": "antiferromagnetic"}, "notes_on_the_results": {"notes": ["The remaining notes are on the crystal's structure and ground state.", "Only some starts reach its moments, and DFT often gives such a metal moments that the real one lacks, so this one's may not be real."]}, "run_times": {"this_property": ["Our DFT code, r²SCAN single point with Bader charges (20 atoms, 392 k-points, spin-polarised): 59 s on 16 vCPUs (AMD EPYC)."]}}